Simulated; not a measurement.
{"formula": "LiLa2SbO6", "space_group": "P2_1/c", "property": "surface energy and band edges", "of": {"face": "(0 1 0)", "termination": "O, with O at 0.12 Å and La at 0.99 Å beneath it as cut"}, "method": {"name": "r²SCAN on a slab, with HSE06 for the band edges that are marked so", "program": "dft", "known_error": "In our tests on ten faces, ionisation energies were on average 0.4 eV off in HSE06 and 0.8 in r²SCAN, and up to 1.1 and 1.7 too low (MgO), and seven faces' affinities 0.3 and 0.4 eV off on average, and up to 0.9 and 1.2; the surface energy is untested."}, "notes": ["The band edges are the crystal's own, and leave out the face's states in the gap.", "The cut breaks 13.4 La–O (2.52 to 2.68 Å), 4.5 Li–O (2.16 Å) and 4.5 Sb–O (1.99 Å) bonds per nm², for the two new faces together.", "The slab is bare and stoichiometric. A learned potential (PET-OMat) chose its cut and starting positions, from which r²SCAN relaxed it, with its middle held. A reconstruction may have been missed.", "The values leave out spin–orbit coupling.", "The remaining notes are on the crystal's structure and ground state.", "The gap in r²SCAN is typically 20 to 30% too narrow, by our tests."], "structure": {"cell": {"a": 5.625, "b": 5.734, "c": 9.744, "beta": 125.01}, "sites": [["Li", "2a", 0, 0, 0], ["La", "4e", 0.2383, 0.0452, 0.749], ["Sb", "2d", 0.5, 0, 0.5], ["O", "4e", 0.1725, 0.1969, 0.4549], ["O", "4e", 0.2566, 0.718, 0.4507], ["O", "4e", 0.349, 0.0264, 0.2598]], "relaxed_in": "r²SCAN", "starting_structure": "a measured one from the Crystallography Open Database", "slab": {"atoms": 60, "thickness_A": 17.2, "surface_cell": {"a": 5.62, "b": 7.98, "gamma": 90.2}}}, "values": {"surface_energy_J_per_m2": 1.25, "ionisation_energy_eV": 6.54, "electron_affinity_eV": 1.61, "ionisation_energy_hse06_eV": 7.26, "electron_affinity_hse06_eV": 1.26, "gap_at_face_eV": 2.95, "filled_surface_states_above_valence_top_eV": 0.51, "empty_surface_states_below_conduction_bottom_eV": 1.46, "tensile_surface_stress_averaged_over_directions_N_per_m": 0.4, "outer_atoms_move_out_from_slab_middle_A": {"O": -0.26}}, "ground_state": {"method": "r²SCAN", "program": "dft", "energy_above_hull_meV_per_atom": 0, "magnetic_order": "none"}, "notes_on_the_results": {"notes": ["Relaxing forms new La–O bonds of 2.17 Å in place of severed ones.", "Another cut of this face gives 1.19 J/m²."]}, "run_times": {"this_property": ["The learned potential PET-OMat, first guess at the structure, which DFT may not use (20 atoms): 11 s on 4 vCPUs (AMD EPYC).", "The learned potential PET-OMat, screening and relaxations of candidate slabs, 3 runs (at most 128 atoms): from 2.2 min (1 face) to 16 min (14 faces) on 16 vCPUs (AMD EPYC), summing to 20 min.", "r²SCAN single point, 12 runs (cell with vacuum): from 15 s (40 atoms, 12 k-points) to 78 s (100 atoms, 12 k-points) on 16 vCPUs, summing to 5.8 min.", "r²SCAN single point, 7 runs: from 14 s (20 atoms, 60 k-points) to 34 s (20 atoms, 72 k-points) on 4 vCPUs, summing to 2.8 min.", "r²SCAN relaxation in a fixed cell, 10 runs (cell with vacuum): from 20 s (40 atoms, 9 k-points, 7 steps) to 98 s (100 atoms, 6 k-points, 9 steps) on 16 vCPUs, summing to 7.0 min.", "r²SCAN single point with band energies, 5 runs (12 k-points, cell with vacuum): from 58 s (60 atoms, bands at 22 k-points) to 2.3 min (100 atoms, bands at 22 k-points) on 16 vCPUs (AMD EPYC), summing to 7.3 min.", "r²SCAN single point with band energies, 2 runs (20 atoms, bands at 1 k-point): 22 s (24 k-points) and 25 s (36 k-points) on 4 vCPUs (Intel Xeon).", "HSE06 single point with band energies (20 atoms, 24 k-points, bands at 4 k-points): 15 s on 16 vCPUs (AMD EPYC).", "HSE06 single point, 5 runs (6 k-points, cell with vacuum): from 53 s (40 atoms) to 2.0 min (60 atoms) on 16 vCPUs, summing to 5.8 min.", "Together these used 13 vCPU-hours.", "These runs were for 5 cuts of its faces together."]}}